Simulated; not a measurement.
{"formula": "Ti4C3N", "space_group": "Pm-3m", "property": "surface energy and work function", "of": {"face": "(1 0 0)", "terminations": ["Ti2C2, with Ti2CN at 2.15 Å beneath it as cut", "Ti2CN, with Ti2C2 at 2.15 Å beneath it as cut"]}, "method": {"name": "r²SCAN on a slab", "program": "dft", "known_error": "In our r²SCAN tests, work functions were 0.2 eV too low on average and up to 0.7 (37 faces of 16 crystals), and five elements' mean surface energies within 21% of measurement; compounds' are untested."}, "notes": ["The surface stress is rough: in our test on one face of a metal, it went from 0.8 to 1.9 N/m with the mesh and the thickness.", "The cut breaks 43.2 Ti–Ti (3.04 Å), 16.2 Ti–C (2.15 Å) and 5.4 Ti–N (2.15 Å) bonds per nm², for the two new faces together.", "The slab's two sides differ, so its energy and stress are their means, and any pair of numbers is in the order of the terminations.", "The slab is bare and stoichiometric. A learned potential (PET-OMat) chose its cut and starting positions, from which r²SCAN relaxed it, with its middle held. A reconstruction may have been missed, and no other thickness was tried."], "structure": {"cell": {"a": 4.301}, "sites": [["Ti", "1a", 0, 0, 0], ["Ti", "3c", 0, 0.5, 0.5], ["C", "3d", 0.5, 0, 0], ["N", "1b", 0.5, 0.5, 0.5]], "relaxed_in": "r²SCAN", "starting_structure": "an ordered model of a disordered alloy, made by putting other elements into a structure from the Materials Project or the Crystallography Open Database and relaxing it with the learned potential PET-OMat", "slab": {"atoms": 24, "thickness_A": 12.9, "surface_cell": {"a": 4.3, "b": 4.3, "gamma": 90.0}}}, "values": {"mean_surface_energy_J_per_m2": 1.67, "work_function_eV": [4.13, 3.61], "mean_tensile_surface_stress_averaged_over_directions_N_per_m": 3.5, "outer_atoms_move_out_from_slab_middle_A": [{"Ti": -0.09, "C": 0.01}, {"Ti": -0.1, "C": 0.07, "N": -0.03}]}, "ground_state": {"method": "r²SCAN", "program": "dft", "energy_above_hull_meV_per_atom": 0, "magnetic_order": "none"}, "run_times": {"this_property": ["The learned potential PET-OMat, first guess at the structure, which DFT may not use (8 atoms): 7 s on 4 vCPUs (Intel Xeon).", "The learned potential PET-OMat, screening and relaxations of candidate slabs, 3 runs (at most 112 atoms): from 29 s to 37 s (both of those: 1 face) on 16 vCPUs, summing to 1.7 min.", "r²SCAN relaxation in a fixed cell, 3 runs (cell with vacuum): from 10 s (24 atoms, 81 k-points, 4 steps) to 64 s (48 atoms, 36 k-points, 6 steps) on 16 vCPUs (AMD EPYC), summing to 1.8 min.", "r²SCAN single point, 3 runs (cell with vacuum): from 10 s (24 atoms, 169 k-points) to 69 s (48 atoms, 78 k-points) on 16 vCPUs (AMD EPYC), summing to 2.0 min.", "r²SCAN single point, 3 runs (8 atoms): from 14 s (2,704 k-points) to 33 s (2,652 k-points) on 4 vCPUs, summing to 79 s.", "Together these used 93 vCPU-minutes.", "These runs were for 3 cuts of its faces together."]}}